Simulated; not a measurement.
{"material": "amorphous In₅₃Ga₃₇Si₁₀ oxide", "family": "amorphous oxide semiconductors", "design": {"base": "In", "second": "Ga", "second_percent": 37, "third": "Si", "third_percent": 10, "fourth": null, "fourth_percent": 0}, "nominal_atomic_percent": {"Ga": 14.51, "In": 20.78, "O": 60.78, "Si": 3.92}, "method": "One cell of this glass, which learned potentials quenched from the melt and DFT then relaxed. One cell's values scatter about the glass's. Springs kept the hot anions from pairing. So fast a quench leaves more disorder than a real glass has, and the composition may really crystallise or unmix. VASP then calculated the cells in r²SCAN+rVV10 at one k-point, without spin. A cell counts as relaxed if no force is over 0.15 eV/Å. A learned potential proposes how the ions follow a strain or a field, and directions in which it slides are pinned. That can leave one cell's modulus a fifth too high. The moduli are Voigt's averages, an upper bound. Neighbours are counted within 1.32 times the cation's usual distance to its three nearest anions, and their means are over the cations. The mean bond length averages each kind of bond's median. The formation energy is from the elements' crystals and molecules, whose runs had their own cutoff and k-meshes, with no correction. The electrons' responses are plain r²SCAN's. ε∞ is from our DFT code, by perturbation theory on a 3×3×3 mesh, with the cells as VASP had relaxed them. The ions' part of κ is VASP's, with Born charges from a finite field at one k-point. The spectrum is VASP's, of independent electrons on a 3×3×3 mesh, with the empty bands raised by HSE06's shift. Tauc's line is fitted where α is 30,000 to 200,000 per cm, and no gap is given where it ends well below the cells' lowest transitions. The index is at 633 nm, from our DFT code's ε∞, with that spectrum's dispersion.", "check_against_measurements": {"summary": "Against measurements on dense films and bulk glasses of oxides and oxynitrides, this method's mean error, and its root-mean-square error in a change, were: density 1% low and 5% (45 cases); Young's modulus 18% low and 21% (29 cases); index 1% high and 3% (34 cases); dielectric constant κ 3% low and 37% (76 cases); Tauc gap 13% low and 23% (31 cases, and 1 with no value). Over amorphous materials of all sorts, they were 1% high and 2% for 50 bond lengths, and 1% high and 13% for 53 coordination numbers. No formation energy or thermal conductivity was compared. Those cases had ε∞ from VASP's finite field at one k-point, so the index and κ with our DFT code's ε∞ haven't been compared with measurements.", "properties": {"density": {"bar": "met", "least_change_taken_as_resolved": "12%"}, "Young's modulus": {"bar": "missed, with an error in a change of 21% (23% among films), against a bar of 11% and 64% for predicting no change", "least_change_taken_as_resolved": "26%"}, "refractive index": {"bar": "missed, with an error in a change of 4.1% among films, against a bar of 3.5% and 19% for predicting no change", "least_change_taken_as_resolved": "7%"}, "dielectric constant κ": {"bar": "missed, with an error in a change of 37% (45% among films), against a bar of 15% and 90% for predicting no change", "least_change_taken_as_resolved": "57%"}, "mean bond length": {"bar": "missed, with an error in a change of 2.7% among films, against a bar of 2% and 22% for predicting no change", "least_change_taken_as_resolved": "4%"}, "mean coordination number": {"bar": "missed, with an error in a change of 13% (15% among films), against a bar of 10% and 69% for predicting no change", "least_change_taken_as_resolved": "17%"}}}, "atoms_in_the_cell": {"Ga": 14, "In": 20, "O": 59, "Si": 4}, "density_g_per_cm3": 5.793, "youngs_modulus_gpa": 90.872, "mean_coordination": 5.053, "mean_bond_length_angstrom": 2.029, "formation_energy_ev_per_atom": -2.0, "static_dielectric_constant": 13.042, "refractive_index": 2.002, "bulk_modulus_gpa": 99.579, "shear_modulus_gpa": 33.709, "electronic_dielectric_constant": 3.851, "hse06_gap_between_levels_at_gamma_ev": 2.875, "failures": [], "structure_from_the_learned_potential": {"cubic_cell_side_angstrom": 10.778, "positions_angstrom": {"Ga": [[8.95, 4.158, 0.137], [1.68, 7.338, 2.02], [1.741, 0.828, 8.851], [1.061, 3.76, 10.208], [8.596, 0.437, 2.698], [3.4, 10.074, 2.896], [0.034, 5.307, 3.24], [4.022, 3.546, 1.07], [1.038, 6.493, 6.232], [2.699, 1.033, 0.875], [4.672, 0.932, 8.176], [5.141, 5.385, 6.984], [1.996, 9.03, 4.921], [7.559, 8.483, 6.531]], "In": [[10.266, 10.556, 6.794], [6.651, 8.884, 1.835], [4.358, 9.516, 10.242], [1.017, 8.233, 9.37], [3.573, 6.277, 9.886], [7.643, 0.718, 9.894], [6.349, 3.721, 9.15], [6.783, 7.545, 9.668], [2.548, 3.538, 7.455], [9.673, 2.776, 7.901], [6.448, 6.626, 4.65], [7.481, 1.065, 6.07], [9.348, 6.229, 8.525], [4.17, 8.415, 7.155], [9.672, 8.382, 4.111], [8.221, 3.285, 3.22], [6.073, 5.684, 1.388], [3.189, 4.77, 4.146], [0.759, 1.915, 4.127], [3.986, 1.399, 5.181]], "O": [[8.756, 0.804, 8.006], [5.097, 9.87, 8.306], [1.798, 5.602, 2.769], [10.277, 4.687, 9.671], [10.734, 1.699, 6.103], [3.003, 1.453, 7.328], [10.573, 7.964, 2.1], [6.559, 9.658, 10.63], [0.897, 2.521, 8.696], [7.987, 7.37, 0.995], [3.041, 8.284, 9.021], [5.909, 1.68, 9.312], [4.601, 1.779, 1.282], [3.344, 0.716, 9.753], [8.271, 9.48, 2.99], [0.296, 9.651, 5.012], [7.747, 4.739, 4.6], [5.47, 2.012, 3.816], [7.741, 3.041, 6.74], [2.049, 5.006, 6.088], [5.155, 7.369, 0.176], [2.344, 3.0, 0.618], [5.307, 10.388, 2.661], [3.411, 10.201, 4.865], [7.591, 4.186, 1.481], [0.216, 7.192, 7.691], [2.45, 7.788, 6.138], [8.306, 7.353, 5.248], [5.931, 7.198, 2.795], [8.254, 2.896, 9.655], [4.98, 4.58, 10.611], [5.516, 1.019, 6.49], [9.158, 0.344, 0.459], [9.516, 4.791, 6.885], [4.952, 6.69, 8.256], [7.159, 1.33, 1.842], [2.375, 0.912, 2.808], [4.485, 4.623, 2.46], [8.441, 9.966, 5.911], [1.96, 7.091, 0.273], [5.843, 8.248, 5.934], [4.721, 5.62, 5.238], [10.37, 2.845, 0.618], [8.111, 8.012, 8.207], [3.18, 9.929, 1.054], [2.481, 8.439, 3.22], [10.314, 3.62, 3.626], [10.397, 0.973, 2.491], [7.6, 5.508, 9.716], [8.38, 1.504, 4.228], [2.289, 4.79, 9.178], [6.991, 5.558, 6.892], [10.047, 7.515, 10.272], [0.988, 0.667, 0.082], [2.579, 2.857, 4.8], [4.718, 3.794, 7.714], [0.11, 6.638, 4.589], [0.825, 10.108, 8.314], [9.898, 5.608, 1.55]], "Si": [[9.61, 7.151, 1.014], [10.458, 1.227, 0.843], [8.042, 4.542, 6.195], [5.638, 1.227, 2.433]]}}, "structure_relaxed_by_dft": {"cubic_cell_side_angstrom": 10.746, "positions_angstrom": {"Ga": [[8.929, 4.151, 0.15], [1.661, 7.307, 2.006], [1.745, 0.821, 8.833], [1.066, 3.77, 10.183], [8.597, 0.424, 2.642], [3.411, 10.014, 2.91], [0.022, 5.275, 3.23], [4.015, 3.558, 1.07], [1.005, 6.462, 6.217], [2.71, 1.026, 0.901], [4.674, 0.938, 8.155], [5.135, 5.375, 6.975], [1.981, 8.985, 4.912], [7.525, 8.451, 6.493]], "In": [[10.225, 10.503, 6.784], [6.614, 8.865, 1.822], [4.339, 9.489, 10.205], [0.999, 8.215, 9.348], [3.563, 6.271, 9.842], [7.628, 0.708, 9.86], [6.34, 3.721, 9.125], [6.736, 7.547, 9.607], [2.532, 3.511, 7.419], [9.653, 2.758, 7.869], [6.401, 6.605, 4.601], [7.466, 1.05, 6.024], [9.298, 6.214, 8.498], [4.144, 8.424, 7.108], [9.632, 8.373, 4.104], [8.161, 3.26, 3.221], [6.075, 5.689, 1.37], [3.174, 4.751, 4.134], [0.74, 1.894, 4.144], [3.978, 1.38, 5.15]], "O": [[8.718, 0.777, 7.981], [5.12, 9.838, 8.274], [1.791, 5.563, 2.75], [10.252, 4.698, 9.642], [10.707, 1.69, 6.121], [2.991, 1.424, 7.302], [10.532, 7.948, 2.094], [6.552, 9.645, 10.599], [0.9, 2.517, 8.685], [7.935, 7.321, 1.022], [3.02, 8.284, 8.973], [5.898, 1.692, 9.304], [4.586, 1.783, 1.291], [3.359, 0.715, 9.735], [8.244, 9.44, 2.961], [0.296, 9.659, 4.981], [7.687, 4.731, 4.582], [5.496, 2.034, 3.816], [7.748, 3.021, 6.693], [2.023, 4.976, 6.06], [5.117, 7.38, 0.172], [2.332, 3.0, 0.637], [5.309, 10.375, 2.68], [3.437, 10.125, 4.9], [7.558, 4.172, 1.483], [0.182, 7.201, 7.664], [2.428, 7.742, 6.136], [8.264, 7.307, 5.207], [5.842, 7.205, 2.771], [8.252, 2.888, 9.615], [4.968, 4.59, 10.573], [5.509, 1.042, 6.464], [9.139, 0.346, 0.478], [9.514, 4.786, 6.846], [4.954, 6.702, 8.235], [7.147, 1.345, 1.814], [2.398, 0.897, 2.847], [4.497, 4.618, 2.473], [8.425, 9.919, 5.849], [1.94, 7.057, 0.252], [5.808, 8.219, 5.892], [4.705, 5.592, 5.229], [10.349, 2.841, 0.626], [8.09, 8.008, 8.172], [3.179, 9.884, 1.066], [2.48, 8.385, 3.22], [10.262, 3.592, 3.633], [10.417, 0.95, 2.489], [7.564, 5.508, 9.711], [8.381, 1.473, 4.197], [2.299, 4.776, 9.135], [6.993, 5.523, 6.926], [9.981, 7.519, 10.241], [1.005, 0.655, 0.078], [2.572, 2.839, 4.795], [4.698, 3.774, 7.696], [0.093, 6.628, 4.567], [0.806, 10.077, 8.306], [9.862, 5.584, 1.535]], "Si": [[9.561, 7.133, 1.015], [10.452, 1.224, 0.849], [8.032, 4.535, 6.169], [5.638, 1.241, 2.429]]}}, "run_times": ["r²SCAN response to a field in our DFT code, 4 runs (97 to 102 atoms): 28 to 30 s each on one H100."]}